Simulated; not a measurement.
{"formula": "KNaHfS3", "space_group": "C2/m", "property": "relaxed structure and formation energy", "method": {"name": "r²SCAN", "program": "dft", "known_error": "On compounds other than oxides and halides in our tests, it missed measured formation enthalpies by 0.06 eV per atom and volumes by 1.6% on average. Its competing phases and elements may have used any of our builds. Put on one zero, their energies agreed within 0.13 meV per atom in nine of ten, but about one magnetic run in fifty ended in another state."}, "notes": ["A learned potential took the relaxation's first steps, and DFT finished it. No distortion of lower symmetry was looked for, except any that an order of spins or orbitals brings, so the crystal may be unstable against one.", "The values with spin–orbit coupling rest on a further run, with no atom moved. All the others leave it out.", "The hull is built from a list of measured and predicted phases of these elements, in the same method. Most of those were relaxed by a learned potential and then loosely by DFT, which in a few left the potential's cell as it was.", "In our tests the cohesive energies of 22 transition metals missed by 0.4 eV per atom on average, and a compound carries its elements' errors in proportion.", "A label such as Na1 counts that element's sites, in the structure's order.", "The formation energy is relative to bcc K, bcc Na, hcp Hf and orthorhombic S₈.", "Our list of phases has no other structure of this formula, so none was compared.", "The gap in r²SCAN is typically 20 to 30% too narrow, by our tests."], "values": {"formation_energy_eV_per_atom": -1.726, "energy_above_hull_meV_per_atom": 10, "cohesive_energy_eV_per_atom": 4.58, "band_gap_eV": 2.6, "gap_is_direct": false, "least_direct_gap_eV": 2.84, "density_g_per_cm3": 4.06, "volume_Å3_per_atom": 22.95, "magnetic_order": "none", "formation_energy_with_spin_orbit_eV_per_atom": -1.724, "band_gap_with_spin_orbit_eV": 2.55, "least_direct_gap_with_spin_orbit_eV": 2.82, "dimensions_of_bonding": 3, "is_polar": false, "nearest_neighbours_Å": {"Hf–S": 2.56, "Na–S": 2.79, "K–S": 3.04}, "neighbours": {"K": "6 S (2 at 3.04, 2 at 3.11 and 2 at 3.13 Å) [KS₆ octahedron, angles 74 to 110°]", "Na1": "6 S (2 at 2.79 and 4 at 3.15 Å, the nearest two 180° apart) [NaS₆ octahedron, uneven bonds, angles 75 to 105°]", "Na2": "6 S (4 at 2.81 and 2 at 2.93 Å) [NaS₆ octahedron, angles 82 to 98°]", "Hf": "6 S (2 at 2.56 and 4 at 2.58 Å) [HfS₆ octahedron, angles 82 to 95°]", "S1": "2 Hf at 2.58 Å, 2 Na at 2.79 and 2.93 Å and 2 K at 3.11 Å", "S2": "2 Hf at 2.56 and 2.58 Å, 2 Na at 2.81 and 3.15 Å and 2 K at 3.04 and 3.13 Å"}, "shortest_distances_of_other_pairs_Å": {"K–K": 3.58, "K–Na": 3.83, "Na–Hf": 3.83, "Hf–Hf": 3.87}, "lowest_mixture_of_other_formulas": [{"formula": "K3NaHf2S6", "space_group": "C2/m", "share_of_atoms": 0.667, "formation_energy_eV_per_atom": -1.743, "structure_is_from": "OQMD"}, {"formula": "Na2HfS3", "space_group": "C2/m", "share_of_atoms": 0.333, "formation_energy_eV_per_atom": -1.72, "structure_is_by_analogy": true}], "energy_above_that_mixture_meV_per_atom": 10}, "structure": {"cell": {"a": 6.768, "b": 11.555, "c": 7.348, "beta": 106.55}, "sites": [["K", "4g", 0, 0.3451, 0], ["Na", "2a", 0, 0, 0], ["Na", "2d", 0, 0.5, 0.5], ["Hf", "4h", 0, 0.1685, 0.5], ["S", "4i", 0.1884, 0, 0.7077], ["S", "8j", 0.2471, 0.32, 0.7014]], "relaxed_in": "r²SCAN", "before_relaxation": {"source": "a calculated one from the Open Quantum Materials Database", "space_group": "C2/m", "cell": {"a": 6.785, "b": 11.59, "c": 7.382, "beta": 106.5}, "sites": [["K", "4g", 0, 0.3449, 0], ["Na", "2a", 0, 0, 0], ["Na", "2d", 0, 0.5, 0.5], ["Hf", "4h", 0, 0.1686, 0.5], ["S", "4i", 0.186, 0, 0.7075], ["S", "8j", 0.2475, 0.3189, 0.7005]]}}, "notes_on_the_results": {"notes": ["Through its 6 S, Na1 shares edges with 2 Na and 4 Hf, and corners with 2 Na (Na–S–Na 162°) and 4 Hf. Through its 6 S, Na2 shares edges with 2 Na and 6 Hf, and corners with 2 Na (Na–S–Na 162°). Through its 6 S, Hf shares edges with 5 Na and 3 Hf, and corners with 2 Na. That count leaves out K.", "No moments survive from a start with parallel spins.", "The band gap is indirect, from Γ to a point near k = (0.54, 0, −0.33). The least direct gap lies at the zone-boundary point k = (0, 1, 0). Here k is in the reciprocal axes of the conventional cell."]}, "run_times": {"relaxation_and_ground_state": ["The learned potential PET-MAD, first guess at the structure, which DFT may not use (12 atoms): 12 s on 4 vCPUs (AMD EPYC).", "r²SCAN single point, 2 runs (12 atoms): 10 s (3×3×3 k-mesh) and 33 s (32 k-points, spin-polarised) on 4 vCPUs (Intel Xeon).", "r²SCAN single point (12 atoms, 180 k-points): 10 s on 16 vCPUs (Intel Xeon).", "r²SCAN relaxation (12 atoms, 32 k-points, 5 steps): 21 s on 4 vCPUs (Intel Xeon).", "r²SCAN single point with band energies (12 atoms, 32 k-points, bands at 83 k-points): 12 s on 16 vCPUs (Intel Xeon).", "r²SCAN single point with band energies, 2 runs (12 atoms, 32 k-points): 14 s (bands at 11 k-points) and 18 s (bands at 32 k-points) on 4 vCPUs (Intel Xeon).", "r²SCAN+SOC single point with band energies (12 atoms, 3×3×3 k-mesh, bands at 10 k-points): 20 s on 16 vCPUs (Intel Xeon).", "Together these used 18 vCPU-minutes."]}}